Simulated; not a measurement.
{"formula": "MnCO3", "space_group": "R-3c", "property": "the elastic constants, and the bulk, shear and Young's moduli", "method": {"name": "small strains, starting from the crystal as relaxed in r²SCAN", "program": "our DFT code", "run_in": "r²SCAN", "as_run": ["Our DFT code strained the relaxed crystal, in r²SCAN."], "by_quantity": ["bulk modulus: r²SCAN, Hill's mean"], "in_general": "The cell is strained slightly along each independent direction, its atoms are relaxed, and the elastic constants are read from the stresses, in the ground state's own method and magnetic order. The moduli are Hill's means for a dense polycrystal at 0 K. They say how a perfect crystal gives at first, and nothing of when it yields or breaks. Our DFT code, VASP or ABINIT gives the forces and stresses, and our own scripts fit the constants to them. Outside our DFT code they also relax the atoms, and they correct VASP's stress for its cutoff."}, "notes": ["Our DFT code strained the relaxed crystal, in r²SCAN."], "values": {"bulk_modulus_in_GPa": 110, "shear_modulus_in_GPa": 47, "Young's_modulus_in_GPa": 123}, "structure": {"cell": {"a": 4.772, "c": 15.58}, "sites": [["Mn", "6b", 0, 0, 0], ["C", "6a", 0, 0, 0.25], ["O", "18e", 0.2696, 0, 0.25]], "relaxed_in": "r²SCAN", "starting_structure": "a measured one from the Crystallography Open Database"}, "notes_on_the_results": {"notes": ["Elastic constants in GPa (atoms relaxed under strains of about 1%, x along a and y in the plane of a and b): C₁₁ = 215, C₁₂ = 92.2, C₁₃ = 73.8, C₃₃ = 126, C₄₄ = 42.2, C₁₄ = 16.9.", "A polycrystal, by Hill's mean: bulk modulus 110 GPa, shear modulus 46.9 GPa, Young's modulus 123 GPa, Poisson's ratio 0.31."]}, "run_times": {"this_calculation": ["Our DFT code, r²SCAN relaxation in a fixed cell for the elastic constants, 5 runs (10 atoms, 196 k-points, spin-polarised): from 12 s (3 steps) to 91 s (7 steps) on 16 vCPUs, summing to 3.9 min."]}}